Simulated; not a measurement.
{"formula": "Sr2CaPt4Ga3", "space_group": "P-4m2", "property": "Bader charges", "method": {"name": "r²SCAN, with Bader's analysis of the density", "program": "our DFT code", "known_error": "In our tests on over 100 crystals, our DFT code's and VASP's mean charges of an element differed by 0.01 e in the median, and by about 0.3 e at most, in perchlorates, where our DFT code's match a calculation with all the electrons."}, "notes": ["Sites are numbered by element in the order of the structure's list, and are given only where an element's atoms differ by 0.05 e or more.", "A Bader charge is not an oxidation state: in a salt it's usually smaller, and in an alloy it also counts how the atoms share the space.", "Our own script averages the atoms' charges, and gives any maximum of the density on a bond between two like atoms of a non-metal or metalloid to those atoms.", "Electrons between the atoms, as in an electride, count as an atom's unless the density has a maximum there.", "The values leave out spin–orbit coupling."], "values": {"mean_charges_e": {"Sr": 1.43, "Ca": 1.3, "Pt": -1.28, "Ga": 0.32}, "charges_of_unlike_sites_e": {"Pt1": -0.98, "Pt2": -1.01, "Pt3": -1.57, "Ga1": 0.01, "Ga2": 0.48}, "mean_basin_volumes_Å3": {"Sr": 18.5, "Ca": 12.9, "Pt": 27.9, "Ga": 16.7}}, "structure": {"cell": {"a": 4.372, "c": 11.059}, "sites": [["Sr", "2g", 0, 0.5, 0.2691], ["Ca", "1a", 0, 0, 0], ["Pt", "1c", 0.5, 0.5, 0.5], ["Pt", "1d", 0, 0, 0.5], ["Pt", "2g", 0, 0.5, 0.8447], ["Ga", "1b", 0.5, 0.5, 0], ["Ga", "2g", 0, 0.5, 0.6161]], "relaxed_in": "r²SCAN", "starting_structure": "a calculated one from the Alexandria database"}, "ground_state": {"method": "r²SCAN", "program": "our DFT code", "energy_above_hull_meV_per_atom": 60, "magnetic_order": "none"}, "run_times": {"this_property": ["Our DFT code, r²SCAN single point with Bader charges (10 atoms, 384 k-points): 30 s on 4 vCPUs (AMD EPYC)."]}}